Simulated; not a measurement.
{"formula": "NaFe2F6", "space_group": "P4_2nm", "property": "band gap", "method": {"name": "HSE06, without phonons or spin–orbit coupling", "program": "dft", "known_error": "In our tests on 44 magnetic insulators of 3d metals, HSE06 missed the measured gap, mostly an edge of absorption, by 0.7 eV on average, and was usually too wide."}, "notes": ["The least direct gap is taken within one spin.", "The remaining notes are on the crystal's structure and ground state.", "r²SCAN+U can choose the wrong magnetic order, or give one to a crystal that really has none.", "With a U, an order of the d orbitals can distort a crystal far more than it really does."], "structure": {"cell": {"a": 4.818, "c": 9.644}, "sites": [["Na", "2a", 0, 0, 0], ["Fe", "2a", 0, 0, 0.3317], ["Fe", "2a", 0, 0, 0.6662], ["F", "4c", 0.1809, 0.1809, 0.5092], ["F", "4c", 0.2034, 0.2034, 0.8116], ["F", "4c", 0.2168, 0.2168, 0.1755]], "relaxed_in": "r²SCAN+U (U = 2.5 eV on Fe)", "starting_structure": "a guess, made by putting other elements into another crystal's structure, and relaxing or resizing it with learned potentials"}, "values": {"band_gap_eV": 1.61, "gap_type": "between opposite spins", "valence_top_at": "A", "conduction_bottom_at": "Γ", "least_direct_gap_eV": 3.81, "least_direct_gap_at": "Γ", "sizes_of_the_largest_moments_within_atomic_spheres_μB": {"Fe": 4.12}}, "ground_state": {"method": "r²SCAN+U", "program": "dft", "energy_above_hull_meV_per_atom": 2, "band_gap_eV": 1.0, "magnetic_order": "ferrimagnetic"}, "notes_on_the_results": {"notes": ["The valence top is in the majority spin, and the conduction bottom in the other.", "The remaining notes are on the crystal's structure and ground state.", "The crystal's relaxation began in space group P4_2/mnm with 18 atoms in the primitive cell, and didn't keep that symmetry.", "Against the structure on which the magnetic orders were first compared, the lowest one's relaxation shifts atoms by up to 0.10 Å."]}, "run_times": {"this_property": ["HSE06 single point with band energies (18 atoms, 75 k-points, bands at 7 k-points, spin-polarised): 49 s on 16 vCPUs (AMD EPYC)."]}}